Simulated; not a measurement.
{"formula": "AgAu4Ga2", "space_group": "C2/m", "property": "Mössbauer parameters", "of": {"nucleus": "197Au"}, "method": {"name": "r²SCAN", "program": "dft", "known_error": "Those of linear gold(I) were 11 to 38% too small, and those of square-planar gold(III) up to 1.9 mm/s off, most of all where the measured one is near zero."}, "notes": ["Spin–orbit coupling is left out, which can move the gradients at and beside Au. In our tests it moved some heavy elements' by next to nothing, and Bi's in Bi₂Se₃ by over half."], "values": {"sites": {"Au": {"isomer_shift_mm_per_s": null, "quadrupole_splitting_mm_per_s": -1.5, "Vzz_1e21_V_per_m2": -13.8, "asymmetry": 0.38, "Vzz_axis": "at 15° to its shortest bond (to Ga)"}}}, "structure": {"cell": {"a": 7.198, "b": 7.107, "c": 5.657, "beta": 119.59}, "sites": [["Ag", "2a", 0, 0, 0], ["Au", "8j", 0.2114, 0.1971, 0.7196], ["Ga", "4i", 0.4558, 0, 0.2189]], "relaxed_in": "r²SCAN", "starting_structure": "a calculated one from the Alexandria database"}, "ground_state": {"method": "r²SCAN", "program": "dft", "energy_above_hull_meV_per_atom": 80, "magnetic_order": "none"}, "notes_on_the_results": {"notes": ["The parameters are for atoms at rest. Velocities are for the γ ray of 77.3 keV. The splitting has the sign of eQVzz, for the ground level's tabulated quadrupole moment Q of +547 mb (Stone, IAEA, INDC(NDS)-0833, 2021).", "At Au the isomer shift comes out as +1.86 mm/s.", "By Löwdin's projections in the DFT code, Au's d orbitals hold 9.69 electrons, and dxy + dx²−y² − (dxz + dyz)/2 − dz² is +0.08, with z along the axis of Vzz. These counts move charge from anions to cations, so they compare only between sites with like neighbours, and to about 0.03 electron. A positive imbalance makes Vzz more positive, but uneven p orbitals, which aren't counted, often outweigh it.", "The isomer shift is against a source in Pt, from the density at the nucleus by a straight line that is fitted to the measured shifts of 12 sites. It misses those by nearly a fifth of their range, so the shift isn't given as a value."]}, "run_times": {"this_property": ["r²SCAN single point with electric field gradients (7 atoms, 3,328 k-points): 2.0 min on 16 vCPUs (Intel Xeon).", "r²SCAN single point with electric field gradients on a coarser k-mesh as a check (7 atoms, 1,485 k-points): 45 s on 4 vCPUs (Intel Xeon).", "r²SCAN single point (7 atoms, 704 k-points): 73 s on 4 vCPUs (Intel Xeon).", "Together these used 40 vCPU-minutes."]}}